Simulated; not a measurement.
{"formula": "ZrFe10Si2", "space_group": "Immm", "property": "relaxed structure and formation energy", "method": {"name": "r²SCAN", "program": "dft", "known_error": "On magnetic metals in our tests, it missed measured formation enthalpies by 0.08 eV per atom and volumes by 2% on average. Its competing phases and elements may have used any of our builds. Put on one zero, their energies agreed within 0.13 meV per atom in nine of ten, but about one magnetic run in fifty ended in another state."}, "notes": ["A learned potential took the relaxation's first steps, and DFT finished it. No distortion of lower symmetry was looked for, except any that an order of spins or orbitals brings, so the crystal may be unstable against one.", "The hull is built from a list of measured and predicted phases of these elements, in the same method. Most of those were relaxed by a learned potential and then loosely by DFT, which in a few left the potential's cell as it was.", "In our tests the cohesive energies of 22 transition metals missed by 0.4 eV per atom on average, and a compound carries its elements' errors in proportion.", "The states at the Fermi level are averaged over about 0.1 eV.", "A label such as Fe1 counts that element's sites, in the structure's order.", "The formation energy is relative to ω-Zr (lower in r²SCAN than its usual form), ferromagnetic bcc Fe and diamond Si.", "Our list of phases has no other structure of this formula, so none was compared.", "r²SCAN puts the magnetic metals Cr, Fe and Co too low in energy beside many of their compounds, so one that has been made can seem unstable, most of all where that element is among its competing phases. In our tests, the formation energies of CoSb, Co₂P, Zr₂Co, HfCo₂, FeGe, FeSi and Cr₃Si lay about 0.1 to 0.2 eV per atom above measured ones, but those of Pt's alloys with Cr or Fe (CrPt₃, FePt, FePt₃ and Fe₃Pt) lay about as far below.", "r²SCAN can give a metal moments that are too large, or that the real one lacks, and can choose the wrong order."], "structure": {"cell": {"a": 4.745, "b": 8.249, "c": 8.304}, "sites": [["Zr", "2a", 0, 0, 0], ["Fe", "4g", 0, 0.3535, 0], ["Fe", "4h", 0, 0.2977, 0.5], ["Fe", "4i", 0, 0, 0.3583], ["Fe", "8k", 0.25, 0.25, 0.25], ["Si", "4j", 0.5, 0, 0.229]], "relaxed_in": "r²SCAN", "before_relaxation": {"source": "a calculated one, made by putting other elements into a structure from the Materials Project or the Crystallography Open Database and relaxing it with the learned potential PET-OMat", "space_group": "Immm", "cell": {"a": 4.706, "b": 8.202, "c": 8.245}, "sites": [["Zr", "2a", 0, 0, 0], ["Fe", "4g", 0, 0.3529, 0], ["Fe", "4h", 0, 0.2994, 0.5], ["Fe", "4i", 0, 0, 0.3581], ["Fe", "8k", 0.25, 0.25, 0.25], ["Si", "4j", 0.5, 0, 0.2312]]}}, "values": {"formation_energy_eV_per_atom": -0.206, "energy_above_hull_meV_per_atom": 37, "cohesive_energy_eV_per_atom": 4.95, "band_gap_eV": 0.0, "states_at_fermi_level_per_eV_per_atom": 0.53, "unenhanced_sommerfeld_coefficient_mJ_per_K2_per_mol_of_atoms": 1.26, "density_g_per_cm3": 7.21, "volume_Å3_per_atom": 12.5, "magnetic_order": "ferrimagnetic", "kind_of_order_is_decided_in_this_method": true, "net_moment_μB_per_formula_unit": 23.52, "dimensions_of_bonding": 3, "is_polar": false, "nearest_neighbours_Å": {"Fe–Fe": 2.35, "Fe–Si": 2.39, "Zr–Fe": 2.9}, "neighbours": {"Zr": "16 Fe at 2.90 to 3.16 Å and 4 Si at 3.04 Å", "Fe1": "11 Fe at 2.42 to 2.91 Å, 2 Si at 2.55 Å and 1 Zr at 2.92 Å", "Fe2": "8 Fe (4 at 2.42, 2 at 2.68 and 2 at 2.72 Å), 2 Si at 2.53 Å and 2 Zr at 2.90 Å [distorted icosahedron]", "Fe3": "11 Fe at 2.35 to 2.91 Å, 2 Si at 2.60 Å and 1 Zr at 2.98 Å", "Fe4": "8 Fe (2 at 2.37, 2 at 2.42 and 4 at 2.54 Å), 2 Si at 2.39 Å and 2 Zr at 3.16 Å [icosahedron]", "Si": "10 Fe at 2.39 to 2.60 Å and 2 Zr at 3.04 Å [distorted icosahedron]"}, "shortest_distances_of_other_pairs_Å": {"Si–Si": 3.8}, "lowest_mixture_of_other_formulas": [{"formula": "Fe10Si", "space_group": "C2/m", "share_of_atoms": 0.423, "formation_energy_eV_per_atom": -0.097, "structure_is_by_analogy": true}, {"formula": "Fe8Si", "space_group": "C2/m", "share_of_atoms": 0.346, "formation_energy_eV_per_atom": -0.115, "structure_is_from": "our own calculations"}, {"formula": "ZrFeSi", "space_group": "Pnma", "share_of_atoms": 0.231, "formation_energy_eV_per_atom": -0.705, "structure_is_from": "the Materials Project"}], "energy_above_that_mixture_meV_per_atom": 37}, "run_times": {"relaxation_and_ground_state": ["The learned potential PET-OMat, first guess at the structure, which DFT may not use (13 atoms): 8 s on 4 vCPUs (Intel Xeon).", "r²SCAN single point (13 atoms, 75 k-points, spin-polarised): 22 s on 4 vCPUs (AMD EPYC).", "r²SCAN single point, 4 runs (13 atoms, spin-polarised, light settings): from 15 s (320 k-points) to 24 s (256 k-points) on 16 vCPUs (AMD EPYC), summing to 81 s.", "r²SCAN relaxation, 3 runs (13 atoms, 256 k-points, spin-polarised): from 20 s (6 steps) to 21 s (8 steps) on 16 vCPUs (AMD EPYC), summing to 62 s.", "r²SCAN single point (13 atoms, 320 k-points, light settings): 16 s on 4 vCPUs (AMD EPYC).", "r²SCAN single point, 27 runs (spin-polarised): from 7 s to 58 s (both of those: 13 atoms, 320 k-points, light settings) on 16 vCPUs (AMD EPYC), summing to 8.8 min.", "r²SCAN single point with band energies (13 atoms, 540 k-points, bands at 224 k-points, spin-polarised): 36 s on 16 vCPUs (AMD EPYC).", "Together these used 3.2 vCPU-hours."]}}